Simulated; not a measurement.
{"formula": "NaLiS", "space_group": "P4/nmm", "property": "Bader charges", "method": {"name": "r²SCAN, with Bader's analysis of the density", "program": "our DFT code", "known_error": "In our tests on over 100 crystals, our DFT code's and VASP's mean charges of an element differed by 0.01 e in the median, and by about 0.3 e at most, in perchlorates, where our DFT code's match a calculation with all the electrons."}, "notes": ["A Bader charge is not an oxidation state: in a salt it's usually smaller, and in an alloy it also counts how the atoms share the space.", "Our own script averages the atoms' charges, and gives any maximum of the density on a bond between two like atoms of a non-metal or metalloid to those atoms.", "The remaining notes are on the crystal's structure and ground state.", "The gap in r²SCAN is typically 20 to 30% too narrow, by our tests."], "structure": {"origin_choice": 2, "cell": {"a": 4.011, "c": 6.495}, "sites": [["Na", "2c", 0.25, 0.25, 0.3509], ["Li", "2a", 0.75, 0.25, 0], ["S", "2c", 0.25, 0.25, 0.783]], "relaxed_in": "r²SCAN", "starting_structure": "a calculated one from the Materials Project"}, "values": {"mean_charges_e": {"Na": 0.85, "Li": 0.87, "S": -1.71}, "mean_basin_volumes_Å3": {"Na": 9.7, "Li": 3.4, "S": 39.1}}, "ground_state": {"method": "r²SCAN", "program": "our DFT code", "energy_above_hull_meV_per_atom": 0, "magnetic_order": "none"}, "run_times": {"this_property": ["Our DFT code, r²SCAN single point with Bader charges (6 atoms, 384 k-points): 3 s on 4 vCPUs (AMD EPYC)."]}}